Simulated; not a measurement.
{"formula": "Mg2SiO4", "space_group": "Pnma", "property": "point defect", "of": {"defect": "Li on Mg's site", "site": ["Mg", "4a", 0, 0, 0]}, "method": {"name": "DD-RSH-CAM supercell at one k-point, with the atoms held where r²SCAN left them after a search in PBEsol, and corrected for its size", "program": "VASP 6.6.1, with our DFT code for the band gap and the permittivities, and pydefect 0.10.1 for the correction", "known_error": "Four deep acceptors' levels were 0.4 to 1.2 eV deeper than measured."}, "notes": ["Only the nearest neighbours are listed, so longer bonds may be left out.", "In our tests on nine oxides of Zn, Cd or main-group metals, DD-RSH-CAM's gap was always wider than the measured one, by 0.7 eV on average. So this gap may be too wide, and levels may lie nearer one edge or both than is given.", "The remaining notes are on the crystal's structure and ground state.", "The gap in r²SCAN is typically 20 to 30% too narrow, by our tests."], "caution": "Some of these results are doubtful; see the notes after them.", "structure": {"cell": {"a": 10.184, "b": 5.974, "c": 4.752}, "sites": [["Mg", "4a", 0, 0, 0], ["Mg", "4c", 0.2232, 0.25, 0.4913], ["Si", "4c", 0.4062, 0.25, 0.9259], ["O", "4c", 0.0535, 0.25, 0.7221], ["O", "4c", 0.4085, 0.25, 0.2659], ["O", "8d", 0.163, 0.5326, 0.2764]], "relaxed_in": "r²SCAN", "starting_structure": "a measured one from the Crystallography Open Database"}, "values": {"host_band_gap_eV": 9.11, "stable_charges": [0, -1], "further_charges_may_be_stable": true, "transition_levels": [{"charges": "0/-1", "above_valence_band_eV": 2.76, "below_conduction_band_eV": 6.35}]}, "ground_state": {"method": "r²SCAN", "program": "our DFT code", "energy_above_hull_meV_per_atom": 0, "magnetic_order": "none"}, "notes_on_the_results": {"notes": ["Charges from +1 to −1 were calculated, in a supercell of 112 atoms whose images lie 11.2 Å apart. There, at one mean-value k-point, away from Γ, VASP relaxed eight defect structures with PBEsol, and then, with r²SCAN, the best at each charge that the defect held. A relaxation stops, often at its first step in the second functional, once it is predicted to gain under 4 meV more in the first or 8 meV in the second, and that gain is counted. One that runs out of steps may have up to 50 meV left. The size correction (after Kumagai and Oba) uses a static permittivity of 6.7 to 7.2 by axis. Of two sites it is on the one that is lowest at a charge of −1, by 0.48 eV in PBEsol. Its other charges were started only there, and on another site its levels may differ.", "VASP then ran DD-RSH-CAM on three of the defect's structures and on the perfect cell, with the atoms held. Those are the states that were stable in r²SCAN or might become so, and the hybrid hasn't tested any other charge. The valence-band top is the perfect cell's highest level, moved by r²SCAN's step from its k-point to the true top, and the gap of 9.1 eV is DD-RSH-CAM's by our DFT code. DD-RSH-CAM's share of exact exchange falls from 100% at short range to 37% at long range, which is the inverse of the crystal's electronic permittivity, and is half way between at 0.3 Å.", "As the Fermi level rises through the gap, the defect's charge goes from 0 to −1. (0/−1) lies 2.76 eV above the valence-band top and 6.35 eV below the conduction-band bottom. No positive state was found to be stable in the gap (but no starting structure put a second hole into the first one's distortion).", "Counting from the valence-band top, the study from r²SCAN's energies, in HSE06's gap of 6.7 eV, has (0/−1) at 1.87 eV. That puts (0/−1) 4.83 eV below HSE06's conduction-band bottom. That study's energy at a charge of 0 isn't plain r²SCAN's, whose self-interaction tends to spread a carrier. The trapped hole's energy is taken from its orbital, as calculated in the same structure without that carrier.", "At a charge of −1, it has 6 O at 2.09 to 2.21 Å, where Mg had 6 O at 2.07 to 2.13 Å. At a charge of 0, with one unpaired electron and 83% of the atoms' spin on one O, it has 5 O at 2.02 to 2.15 Å, where Mg had 6 O at 2.07 to 2.13 Å (of which 1 O is now 2.47 Å away).", "At a charge of 0, DD-RSH-CAM leaves a force of 1.1 eV/Å, net of any in the perfect cell, on an atom, so that state might gain up to some tenths of an eV by relaxing. With self-interaction taken out, the study in r²SCAN traps a hole 1.87 eV from the valence-band top, at a charge of 0. Methods can differ by half an eV or more on such a carrier, even on one structure.", "The remaining notes are on the crystal's structure and ground state.", "Only estimates put some other structures of this formula higher, so one may still be lower. They rest partly on a stored DFT result in ABINIT's r²SCAN, shifted by a fit to the scale of our DFT code's r²SCAN, and partly on structures that a learned potential relaxed, and DFT didn't."]}, "run_times": {"this_property": ["Our DFT code, r²SCAN DFPT permittivity and Born charges with their ground state (28 atoms, 36 k-points, further k-points of its own for the field's response): 21 s on 16 vCPUs (AMD EPYC).", "Our DFT code, RPA@r²SCAN dielectric matrix at one q-point with its ground state (28 atoms, 2 k-points, 1,206 empty bands, 150 eV screening cutoff): 28 s on 16 vCPUs (AMD EPYC).", "Our DFT code, DD-RSH-CAM single point (28 atoms, 16 k-points): 45 s on 16 vCPUs (AMD EPYC).", "Our DFT code, r²SCAN single point (28 atoms, 36 k-points): 11 s on 4 vCPUs (AMD EPYC).", "Our DFT code, HSE06 single point (28 atoms, 16 k-points): 35 s on 16 vCPUs (AMD EPYC).", "Our DFT code, r²SCAN single point with band energies (28 atoms, 90 k-points, bands at 4 k-points): 19 s on 4 vCPUs (AMD EPYC).", "Our DFT code, r²SCAN DFPT Γ-point phonons, permittivity and Born charges with their ground state (28 atoms, 36 k-points, further k-points of its own for the field's response): 73 s on 16 vCPUs (Intel Xeon).", "pydefect, finite-size charge corrections, 17 runs: 2 to 5 s each on 4 vCPUs (AMD EPYC), summing to 49 s.", "Its runs, timed or not, include those on the perfect crystal, and the semilocal search for the defect's structures."]}}